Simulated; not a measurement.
{"formula": "Sc4MnAl3", "space_group": "Pmmm", "property": "magnetic moments under pressure", "method": {"name": "r²SCAN, from cells of slightly less and more volume with the shape and atoms relaxed, at 0 K", "program": "dft", "known_error": "In our tests of r²SCAN on three strongly magnetic metals, the net moment's fall with pressure was within 12% of the measured one in two of them, but three times too small in YFe₂, and in 29 crystals whose d ln m/d ln V was 1 or more, another meta-GGA found no magnetic order in half, and typically differed by a factor of two in the rest."}, "notes": ["The remaining notes are on the crystal's structure and ground state.", "r²SCAN can give a metal moments that are too large, or that the real one lacks, and can choose the wrong order."], "caution": "The crystal's structure or ground state is in some doubt; see the notes after the results.", "structure": {"cell": {"a": 3.373, "b": 4.789, "c": 9.571}, "sites": [["Sc", "1a", 0, 0, 0], ["Sc", "1c", 0, 0, 0.5], ["Sc", "2r", 0, 0.5, 0.247], ["Mn", "1f", 0.5, 0.5, 0], ["Al", "1h", 0.5, 0.5, 0.5], ["Al", "2s", 0.5, 0, 0.2477]], "relaxed_in": "r²SCAN", "starting_structure": "a calculated one from the Alexandria database"}, "values": {"log_moment_slope_with_log_volume": 0.52, "hydrostatic_bulk_modulus_GPa": 76.6}, "ground_state": {"method": "r²SCAN", "program": "dft", "energy_above_hull_meV_per_atom": 33, "magnetic_order": "antiferromagnetic", "kind_of_order_is_decided_in_this_method": false}, "notes_on_the_results": {"notes": ["With 2% less and more volume (steps of 0.02 in ln V), and the shape and atoms relaxed, in the same magnetic order, the pressure changes by +1.59 and −1.48 GPa, which is a bulk modulus of 76.6 GPa. Each 1% of volume changes a by 0.36%, b by 0.32% and c by 0.33%.", "The integral of the spin density's size, which is 0.66 μB per atom, changes by −1.08% when squeezed and by +1.02% when stretched, so d ln m/d ln V is 0.52.", "The remaining notes are on the crystal's structure and ground state.", "The magnetic order is undecided, since the lowest states are too close to rank with confidence."]}, "run_times": {"this_property": ["r²SCAN relaxation in a fixed cell, 8 runs (16 atoms, 288 k-points, spin-polarised): from 20 s (1 step) to 97 s (4 steps) on 16 vCPUs, summing to 7.4 min."]}}